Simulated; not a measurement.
{"formula": "Am2Br5", "space_group": "P2_1/m", "property": "magnetic ordering temperature, exchange couplings and magnons", "method": {"name": "r²SCAN linear response, with a classical Monte Carlo", "program": "The DFT code and UppASD 6.0.2", "known_error": "Our tests had too few crystals with such spins to give its error, but a weak ferromagnet's temperature can be over ten times too high."}, "notes": ["These values belong to the calculated collinear order, which may well not be the real one, and another order would have others.", "The spins are turned slightly, with all the electrons free to relax, and the energy is mapped on E = −Σ J e·e over pairs of unit vectors, so a positive J favours parallel spins.", "The response is on a k-mesh of 252 points, with 152 empty bands and a smearing of 0.1 eV.", "The Curie–Weiss temperature is much rougher than an ordering temperature, and can have the wrong sign where couplings compete.", "An element's sites are numbered as they come in the structure.", "The remaining notes are on the crystal's structure and ground state.", "Nearly all the compounds of Am from which the hull is built are copies of like elements' compounds, so a missing competing phase is likelier than usual.", "A partly filled 5f shell has several states in r²SCAN, and a calculation can end in one that is up to 0.1 eV per atom above the lowest, with another gap and another ranking of the magnetic orders. In our tests, r²SCAN's volumes for metals with moments on americium ran from 4 to 15% too large. In our tests against measurement, r²SCAN bound trivalent americium too weakly, by about 0.8 eV for each Am atom, and tetravalent by 0.4. So it can make americium divalent where it really isn't.", "The ground state's moments on americium are the spins alone, without the orbital moments that spin–orbit coupling brings. In trivalent americium, the usual kind, the orbital moment cancels the spin, so americium may really have no moment.", "DFT can miss strong correlation in the 5f bands of americium, so the real states at the Fermi level may be quite different.", "Without a U, r²SCAN+rVV10 can turn an insulating oxide or halide with moments into a metal.", "r²SCAN+rVV10 can give a metal moments that are too large, or that the real one lacks, and can choose the wrong order."], "caution": "Some of these results are doubtful; see the notes after them.", "structure": {"cell": {"a": 7.73, "b": 4.243, "c": 13.432, "beta": 91.85}, "sites": [["Am", "2e", 0.065, 0.25, 0.348], ["Am", "2e", 0.5607, 0.25, 0.8468], ["Br", "2e", 0.1497, 0.25, 0.1285], ["Br", "2e", 0.1657, 0.25, 0.7248], ["Br", "2e", 0.4509, 0.25, 0.32], ["Br", "2e", 0.663, 0.25, 0.0672], ["Br", "2e", 0.8024, 0.25, 0.5154]], "relaxed_in": "r²SCAN+rVV10", "starting_structure": "a guess, made by putting other elements into another crystal's structure, with its cell estimated from like compounds, by learned potentials and a fit to DFT's volumes"}, "values": {"curie_temperature_K": null}, "ground_state": {"method": "r²SCAN+rVV10", "program": "dft", "energy_above_hull_meV_per_atom": 0, "magnetic_order": "ferromagnetic", "kind_of_order_is_decided_in_this_method": false}, "notes_on_the_results": {"notes": ["Because of the f moments of Am, none of the figures below is given as a value.", "An oxide or a halide without a gap is often a false metal, whose couplings can be far from the real crystal's.", "In this calculation it is a metal. Its spins are Am1 6.46 and Am2 6.53 μB, with what they induce around them. Spin–orbit coupling is left out, and the functional describes the f moments of Am badly, so what follows may be far from the truth.", "The chief couplings in meV, each with the first atom's number of such neighbours: Am1–Am1 +6.16 (2 at 4.24 Å), +1.83 (2 at 4.74 Å); Am2–Am2 +1.60 (2 at 4.24 Å), +3.92 (2 at 4.75 Å); Am1–Am2 +2.11 (2 at 4.50 Å), +0.81 (2 at 5.82 Å).", "All of one atom's couplings add up to: Am1 +23.2, Am2 +18.0 meV. The model fades them out between 7 and 14 Å, and each sum is of the faded ones, though the chief couplings are given whole.", "In the model this order is stable against every small turn, so no spiral, canting or other order lies lower.", "In a classical Monte Carlo (UppASD) it orders at 55 K, against 82 K in mean field. The Curie–Weiss temperature is +80 K.", "Magnons, by UppASD's linear spin-wave theory without anisotropy: their band is 11 meV wide, and the stiffness D of ħω = Dq² is 23 meV Å², the geometric mean of three principal values that run from 13 to 35. That is an exchange stiffness A of 0.54 pJ/m. The higher magnons would be broadened by the electrons' spin flips.", "The remaining notes are on the crystal's structure and ground state.", "The crystal's strongest bonds, judged by their lengths, formed layers before its relaxation, and now form a three-dimensional network.", "The magnetic order is undecided, since the lowest states are too close to rank with confidence.", "Spin–orbit coupling takes the ground state's density of states at the Fermi level from 1.10 to 1.46 per eV per atom. So large a change may come from a sharp peak, and is then unreliable."]}, "run_times": {"this_property": ["r²SCAN single point (14 atoms, 36 k-points, spin-polarised, light settings): 1.9 min on 4 vCPUs (Intel Xeon).", "r²SCAN single point with exchange couplings (14 atoms, 252 k-points, spin-polarised): 44 min on 32 vCPUs (Intel Xeon).", "UppASD, classical Heisenberg Monte Carlo temperature scan with the model's ground state and spin waves (4 spins and 196 couplings per cell, supercells of some thousands of spins): 22 s on 16 vCPUs (AMD EPYC).", "Together these used 23 vCPU-hours."]}}